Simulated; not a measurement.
{"formula": "Ca3Ta4O12F2", "space_group": "R-3m", "property": "Seebeck coefficient against doping and temperature", "of": {"carriers": "holes"}, "method": {"name": "Boltzmann equation at a constant relaxation time, on HSE06's bands with spin–orbit coupling, as our own script fitted them to its levels and r²SCAN's", "program": "The DFT code and BoltzTraP2 26.3.1", "known_error": "In our only tests with gaps over 1 eV in r²SCAN, on three oxides and TiCoSb, whose gaps reach 2.2 eV, it fell short of all 14 measured coefficients, typically by a third."}, "notes": ["BoltzTraP2 interpolated the bands from 101 k-points that symmetry leaves distinct, and misses further points near the edges by about 1 meV.", "Each mass is that of one parabolic band with as many holes and the same conductivity or Seebeck coefficient.", "While one sign of carrier conducts, the coefficient depends on how the relaxation time changes with energy, and not on its length. The second set of values has scattering in proportion to the density of states, which in doped crystals missed measurements by more, nearly always falling short, and sometimes had the wrong sign.", "Doping only moves the Fermi level in the static crystal's bands, which is crude at 10²¹ per cm³. Phonon drag and polarons are left out, and whether the crystal can be so doped or so heated isn't calculated.", "The remaining notes are on the crystal's structure and ground state.", "In a wide-gap oxide of Ti, V, Nb, Ta, Mo or W, the gap in r²SCAN is typically 0 to 15% below the measured edge of absorption, by our tests."], "caution": "Some of these results are doubtful; see the notes after them.", "values": {"net_doping_per_cm3": [1e+18, 1e+19, 1e+20, 1e+21], "seebeck_coefficient_microvolt_per_K": {"300 K": [732, 534, 336, 142], "600 K": [794, 596, 397, 200], "900 K": [819, 620, 422, 222]}, "seebeck_coefficient_with_scattering_by_density_of_states_microvolt_per_K": {"300 K": [720, 522, 325, 142], "600 K": [789, 591, 393, 197], "900 K": [816, 618, 420, 220]}, "seebeck_coefficient_by_axis_microvolt_per_K": {"a": {"300 K": [732, 534, 336, 142], "600 K": [794, 596, 397, 200], "900 K": [819, 620, 422, 222]}, "c": {"300 K": [717, 518, 320, 120], "600 K": [772, 574, 376, 180], "900 K": [819, 624, 427, 233]}}, "conductivity_over_relaxation_time_1e18_per_ohm_m_s": {"300 K": [0.01, 0.1, 0.99, 9.2], "600 K": [0.0088, 0.088, 0.87, 8.4], "900 K": [0.008, 0.08, 0.79, 7.7]}, "conductivity_over_relaxation_time_by_axis_1e18_per_ohm_m_s": {"a": {"300 K": [0.015, 0.15, 1.5, 14], "600 K": [0.013, 0.13, 1.3, 13], "900 K": [0.012, 0.12, 1.2, 11]}, "c": {"300 K": [0.00034, 0.0034, 0.034, 0.29], "600 K": [0.00026, 0.0026, 0.026, 0.23], "900 K": [0.00022, 0.0022, 0.022, 0.21]}}, "fermi_level_below_the_valence_band_top_eV": {"300 K": [-0.17, -0.11, -0.05, 0.03], "600 K": [-0.38, -0.26, -0.14, 0.0], "900 K": [-0.6, -0.42, -0.24, -0.05]}, "conductivity_mass_in_electron_masses": {"300 K": [2.8, 2.8, 2.8, 3.1], "600 K": [3.2, 3.2, 3.2, 3.3], "900 K": [3.5, 3.5, 3.6, 3.7]}, "seebeck_mass_in_electron_masses": {"300 K": [6.4, 6.4, 6.3, 5.7], "600 K": [5.1, 5.1, 5.1, 4.8], "900 K": [4.1, 4.1, 4.1, 3.9]}, "highest_power_factor_over_relaxation_time_1e10_W_per_m_K2_s": {"300 K": 19, "600 K": 34, "900 K": 38}, "doping_at_that_power_factor_per_cm3": {"300 K": 7e+20, "600 K": 1e+21, "900 K": 1e+21}, "seebeck_coefficient_at_that_power_factor_microvolt_per_K": {"300 K": 173, "600 K": 200, "900 K": 222}, "gap_of_these_bands_eV": 5.01}, "structure": {"cell": {"a": 7.422, "c": 17.81}, "sites": [["Ca", "9d", 0.5, 0, 0.5], ["Ta", "3b", 0, 0, 0.5], ["Ta", "9e", 0.5, 0, 0], ["O", "18h", 0.1236, 0.8764, 0.6913], ["O", "18h", 0.1302, 0.8698, 0.4415], ["F", "6c", 0, 0, 0.138]], "relaxed_in": "r²SCAN", "starting_structure": "a calculated one from the Materials Project"}, "ground_state": {"method": "r²SCAN", "program": "dft", "energy_above_hull_meV_per_atom": 21, "magnetic_order": "none"}, "notes_on_the_results": {"notes": ["The bands are r²SCAN's, corrected by a fit to HSE06's own levels at 34 k-points. Near the edges the fit misses a point that is left out of it by about 3 meV, on average.", "The bands have a gap of 5.01 eV, against a gap of 3.93 eV in r²SCAN with spin–orbit coupling.", "Within 0.3 eV of their top, the valence bands have maxima at a point near k = (0.35, 0.33, 0.02) (2 valleys) and at the zone-boundary point k = (0, 0.5, 1) (3 valleys, 0.10 eV lower). Here k is in the reciprocal axes of the conventional cell. Valleys with a barrier of under 15 meV between them count as one.", "The values without an axis are for grains of all orientations side by side. It can conduct under 5% as well along c as it does at best, so the coefficient there is of little use.", "The highest power factor is sought among the dopings of 10¹⁷ to 10²¹ per cm³ that give the coefficient the carriers' own sign, and leave the Fermi level within 0.5 eV of the gap. At 600 and 900 K it is still rising at one of those limits.", "The remaining notes are on the crystal's structure and ground state.", "Another structure of this formula, one from the Materials Project in space group P4_332, lies 18 meV per atom below the crystal."]}, "run_times": {"this_property": ["r²SCAN+SOC single point with band energies, 5 runs (21 atoms, 50 k-points): from 8 s (bands at 4 k-points) to 61 s (bands at 55 k-points) on 16 vCPUs, summing to 2.5 min.", "Gaussian-process model of a hybrid's correction to the bands, 3 runs: 1 to 2 s each on 4 vCPUs (AMD EPYC), summing to 5 s.", "HSE06+SOC single point with band energies, 3 runs (21 atoms, 16 k-points, light settings): from 1.9 min to 3.8 min (both of those: bands at 9 k-points) on 32 vCPUs (Intel Xeon), summing to 7.7 min.", "BoltzTraP2, band interpolation and Boltzmann transport (21 atoms, 18 bands, 101 irreducible k-points): 5 s on 4 vCPUs (AMD EPYC).", "BoltzTraP2, band interpolation and search for valleys (21 atoms, 18 bands, 101 irreducible k-points): 2 s on 4 vCPUs (AMD EPYC).", "Together these used 4.8 vCPU-hours."]}}